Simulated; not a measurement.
{"formula": "CaMn2Ge2", "space_group": "I4/mmm", "property": "optical response and colour of a metal", "method": {"name": "r²SCAN", "program": "dft", "known_error": "In our tests on 21 metals, its reflectance near 633 nm missed the measured one by 4 percentage points in the median, but by 19 to 28 in copper, TiN and AuAl₂, and in an earlier test by 38 in VN."}, "notes": ["The spectrum is that of independent particles, without local fields or spin–orbit coupling. The free electrons' damping isn't calculated, but taken as 0.1 eV. The transitions between bands are smeared by 0.1 eV, and their lifetimes, which would smooth peaks and dips, are left out.", "A reflectance is a flat surface's at normal incidence, and the colour is that of its mirror reflection in daylight. They and ε are means over polarisations. The film is free-standing and has that mean ε, and the sunlight is AM1.5G. The sphere is far smaller than the wavelength, and a value for a range is a mean over photon energy. The dip is the lowest clear local minimum from 390 to 750 nm, and its place is only rough.", "These are the figures of the magnetic order that is given, and can change much with that order. The plasma energy and colour can be far off if the moments are false.", "The remaining notes are on the crystal's structure and ground state.", "r²SCAN can give a metal moments that are too large, or that the real one lacks, and can choose the wrong order.", "r²SCAN's large moments on Mn made several metals' volumes over 5% too large in our tests."], "caution": "Some of these results are doubtful; see the notes after them.", "structure": {"cell": {"a": 4.189, "c": 10.768}, "sites": [["Ca", "2a", 0, 0, 0], ["Mn", "4d", 0, 0.5, 0.25], ["Ge", "4e", 0, 0, 0.3826]], "relaxed_in": "r²SCAN", "starting_structure": "a measured one from the Crystallography Open Database"}, "values": {"unscreened_plasma_energy_of_free_electrons_eV": null, "polarisation_of_plasmon_and_onset": "none, as they are those of the mean ε", "lowest_plasmon_eV": null, "interband_onset_eV": null, "reflectance_percent": {"450 nm": 43, "550 nm": 55, "633 nm": 47, "650 nm": 46}, "permittivity_at_633_nm": {"ε1": 17, "ε2": 18}, "dip_in_reflectance": {"wavelength_nm": 400, "reflectance_percent": 42}, "interband_ε2": {"0.5 eV": 22, "0.75 eV": 13, "1 eV": 8.3, "1.25 eV": 9.5, "1.5 eV": 13, "2 eV": 19, "3 eV": 14, "5 eV": 7.4}, "colour_CIELAB": {"L*": 77, "a*": -7, "b*": 9, "C*": 11}, "sunlight_absorbed_by_an_opaque_piece_percent": 55, "daylight_through_a_10_nm_film_percent": 20, "width_of_hyperbolic_range_eV": 0.0, "absorption_of_a_small_sphere_in_water_um2_per_um3": {"400 to 700 nm": 12, "700 to 1350 nm": 3.2}, "mean_interband_ε2_from_800_to_2500_nm": 12}, "ground_state": {"method": "r²SCAN", "program": "dft", "energy_above_hull_meV_per_atom": 0, "magnetic_order": "antiferromagnetic"}, "notes_on_the_results": {"notes": ["In this method it is a semimetal, whose few free carriers depend on how the Fermi level is smeared. Their plasma energy comes out about 1.4 eV (1.5 across c and 1.4 along c), which is too rough to count as a value, and the plasmon gets none either.", "Up to 8 eV, the mean ε₂ of the transitions between bands has a local peak of 26 at 2.2 eV. It is already over 1 at 0.3 eV, the lowest energy that is looked at, so no onset is given.", "At 633 nm, depending on the polarisation, it reflects 45% across c and 52% along c, a contrast of 7 points.", "The absorption of a small sphere of it in water has no strong, clear peak between 0.5 and 5 eV, but rises to 61 μm² per μm³ by 5 eV. The sphere's plasmon needs ε₁ near −3.5 and a small ε₂.", "From 3.60 eV to 4.39 eV, ε₁ is negative for one polarisation and positive for another, and that is the widest of several such stretches. But to count as hyperbolic it has to be larger in size than ε₂ in both, and no such range is 0.05 eV wide. Within that stretch it comes nearest at 4.01 eV, where ε is 2.7 + 8.9i across c and −2.9 + 9.5i along c."]}, "run_times": {"this_property": ["r²SCAN single point with independent-particle optics (5 atoms, 864 k-points, 44 empty bands, spin-polarised): 18 min on 4 vCPUs (Intel Xeon)."]}}